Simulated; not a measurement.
{"formula": "Cr2Te2Se", "space_group": "R-3m", "property": "Bader charges", "method": {"name": "r²SCAN+rVV10, with Bader's analysis of the density", "program": "our DFT code", "known_error": "In our tests on over 100 crystals, our DFT code's and VASP's mean charges of an element differed by 0.01 e in the median, and by about 0.3 e at most, in perchlorates, where our DFT code's match a calculation with all the electrons."}, "notes": ["A Bader charge is not an oxidation state: in a salt it's usually smaller, and in an alloy it also counts how the atoms share the space.", "Our own script averages the atoms' charges, and gives any maximum of the density on a bond between two like atoms of a non-metal or metalloid to those atoms.", "The values leave out spin–orbit coupling.", "The remaining notes are on the crystal's structure and ground state.", "Without a U, the gap in r²SCAN+rVV10 of a compound with moments on an open d shell can be several times too narrow.", "With spin–orbit coupling a gap in r²SCAN+rVV10 is usually too narrow, so it needn't be nearer the real one than the gap without.", "r²SCAN+rVV10 can choose the wrong magnetic order, or give one to a crystal that really has none."], "structure": {"cell": {"a": 3.802, "c": 28.429}, "sites": [["Cr", "6c", 0, 0, 0.3864], ["Te", "6c", 0, 0, 0.2259], ["Se", "3a", 0, 0, 0]], "relaxed_in": "r²SCAN+rVV10", "starting_structure": "a calculated one from the Alexandria database"}, "values": {"mean_charges_e": {"Cr": 1.06, "Te": -0.5, "Se": -1.12}, "mean_basin_volumes_Å3": {"Cr": 11.8, "Te": 35.0, "Se": 25.1}}, "ground_state": {"method": "r²SCAN+rVV10", "program": "our DFT code", "energy_above_hull_meV_per_atom": 52, "magnetic_order": "antiferromagnetic"}, "run_times": {"this_property": ["Our DFT code, r²SCAN+rVV10 single point with Bader charges (5 atoms, 432 k-points, spin-polarised): 34 s on 4 vCPUs (AMD EPYC)."]}}